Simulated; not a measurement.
{"formula": "Ba2SrRhO6", "space_group": "C2/m", "property": "magnetic ground state among collinear orders", "method": {"name": "r²SCAN", "program": "dft", "known_error": "On insulators without a U in our tests, it told rightly whether a magnet has a net moment or is an antiferromagnet in 124 of 135, missed measured ordered moments by 0.4 μB on average, and gave an order to 9 of 22 that really have none. Its competing phases and elements may have used one too. Put on one zero, their energies agreed within 0.13 meV per atom in nine of ten, but about one magnetic run in fifty ended in another state."}, "notes": ["The moments are spins alone, and a site's is that within a sphere whose radius is about 0.4 of its atom's shortest bond. That holds only a third to three quarters of a 4d or 5d ion's spin.", "A label such as O1 counts that element's sites, in the structure's order."], "caution": "Some of these results are doubtful; see the notes after them.", "values": {"magnetic_order": "antiferromagnetic", "kind_of_order_is_decided_in_this_method": true, "net_moment_μB_per_formula_unit": 0.0, "site_moments_μB": {"Rh": [1.28, -1.28], "O1": [0.19, -0.19], "O2": [0.17, -0.17]}, "list_of_orders": [{"order": "the ground state's order (spins opposed in 2/3 of the Rh–Rh pairs at 5.99 Å, half at 6.07 Å and all at 6.11 Å)", "energy_meV_per_magnetic_atom": -27}, {"order": "spins opposed in 2/3 of the Rh–Rh pairs at 5.99 Å, all at 6.07 Å and none at 6.11 Å", "energy_meV_per_magnetic_atom": -26}, {"order": "spins opposed in 2/3 of the Rh–Rh pairs at 5.99 Å, half at 6.07 Å and none at 6.11 Å", "energy_meV_per_magnetic_atom": -23}, {"order": "spins opposed in 2/3 of the Rh–Rh pairs at 5.99 Å, none at 6.07 Å and all at 6.11 Å", "energy_meV_per_magnetic_atom": -18.8}, {"order": "parallel spins", "energy_meV_per_magnetic_atom": 0}]}, "structure": {"cell": {"a": 10.387, "b": 5.984, "c": 6.109, "beta": 125.04}, "sites": [["Ba", "4i", 0.2468, 0, 0.7417], ["Sr", "2a", 0, 0, 0], ["Rh", "2d", 0, 0.5, 0.5], ["O", "4i", 0.2793, 0, 0.2175], ["O", "8j", 0.0343, 0.2732, 0.3149]], "relaxed_in": "r²SCAN", "starting_structure": "a calculated one from the Alexandria database"}, "ground_state": {"method": "r²SCAN", "program": "dft", "energy_above_hull_meV_per_atom": 0}, "notes_on_the_results": {"notes": ["By their coarse meshes of k-points, the list's energies can be several meV off.", "The crystal's relaxation began in space group P2_1/c with 20 atoms in the primitive cell, and ended within 0.03 Å of the higher symmetry of space group C2/m.", "Spins are opposed in 2/3 of the Rh–Rh pairs at 5.99 Å and in half at 6.07 Å. The spins form alternating (1 1 −1) layers, 4.3 Å apart.", "This is the lowest state found from nine collinear starts. The list's distances and energies, per Rh, are from rougher runs with fewer k-points, on the structure relaxed from parallel spins. With the two compared states relaxed and with the full k-points, this state lies 27 meV per Rh below parallel spins. The list leaves out further states, from −18.4 up.", "In its magnetic order, a distortion shifts atoms by up to 0.01 Å, which is averaged out in the structure that is given.", "Without a U, the gap in r²SCAN of a compound with moments on an open d shell can be several times too narrow.", "The ground state leaves out spin–orbit coupling, which is strong on Rh, and can change or remove the moments, and with them the order and any gap."]}}